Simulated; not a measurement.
{"formula": "C12H13BN8", "space_group": "P2_1", "property": "Bader charges", "method": {"name": "r²SCAN+rVV10, with Bader's analysis of the density", "program": "our DFT code", "known_error": "In our tests on over 100 crystals, our DFT code's and VASP's mean charges of an element differed by 0.01 e in the median, and by about 0.3 e at most, in perchlorates, where our DFT code's match a calculation with all the electrons."}, "notes": ["Sites are numbered by element in the order of the structure's list, and are given only where an element's atoms differ by 0.05 e or more.", "A Bader charge is not an oxidation state: in a salt it's usually smaller, and in an alloy it also counts how the atoms share the space.", "Our own script averages the atoms' charges, and gives any maximum of the density on a bond between two like atoms of a non-metal or metalloid to those atoms.", "The remaining notes are on the crystal's structure and ground state.", "In a crystal of molecules, the gap in r²SCAN+rVV10 was typically 35 to 45% narrower than by G₀W₀ in our tests."], "structure": {"cell": {"a": 6.997, "b": 9.891, "c": 9.122, "beta": 93.89}, "sites": [["C", "2a", -0.001, 0, 0.2165], ["C", "2a", 0.0265, 0.0257, 0.6062], ["C", "2a", 0.0769, 0.2923, 0.8154], ["C", "2a", 0.0691, 0.4382, 0.191], ["C", "2a", 0.1251, 0.9092, 0.6402], ["C", "2a", 0.1579, 0.9256, 0.2604], ["C", "2a", 0.3445, 0.6857, 0.0028], ["C", "2a", 0.3688, 0.6279, 0.542], ["C", "2a", 0.387, 0.2606, 0.4475], ["C", "2a", 0.4111, 0.0459, 0.9837], ["C", "2a", 0.4697, 0.2681, 0.5874], ["C", "2a", 0.4883, 0.0471, 0.851], ["H", "2a", -0.0176, 0.1089, 0.2174], ["H", "2a", 0.0387, 0.0974, 0.5185], ["H", "2a", 0.1543, 0.2001, 0.8415], ["H", "2a", 0.1466, 0.4266, 0.0933], ["H", "2a", 0.2359, 0.8627, 0.5807], ["H", "2a", 0.2354, 0.7538, 0.9563], ["H", "2a", 0.2618, 0.5564, 0.5718], ["H", "2a", 0.2966, 0.957, 0.3067], ["H", "2a", 0.2599, 0.3106, 0.401], ["H", "2a", 0.2895, -0.0071, 0.0215], ["H", "2a", 0.4272, 0.3231, 0.6821], ["H", "2a", 0.4464, -0.0054, 0.7507], ["H", "2a", 0.5003, 0.6511, 0.8136], ["B", "2a", 0.2324, 0.6647, 0.2695], ["N", "2a", 0.0656, 0.8553, 0.7683], ["N", "2a", 0.1002, 0.5435, 0.2862], ["N", "2a", 0.1092, 0.7915, 0.2399], ["N", "2a", 0.1487, 0.4152, 0.8306], ["N", "2a", 0.3594, 0.6361, 0.1395], ["N", "2a", 0.373, 0.6834, 0.4064], ["N", "2a", 0.483, 0.6338, 0.9274], ["N", "2a", 0.4898, 0.1724, 0.367]], "relaxed_in": "r²SCAN+rVV10", "starting_structure": "a measured one from the Crystallography Open Database"}, "values": {"mean_charges_e": {"C": 0.6, "H": 0.15, "B": 2.32, "N": -1.44}, "charges_of_unlike_sites_e": {"C1": 0.39, "C2": 0.34, "C3": 1.03, "C4": 1.01, "C5": 0.42, "C6": 0.32, "C7": 1.08, "C8": 1.05, "C9": 0.42, "C10": 0.41, "C11": 0.33, "C12": 0.39, "H1": 0.1, "H2": 0.1, "H3": 0.1, "H4": 0.13, "H5": 0.07, "H6": 0.21, "H7": 0.12, "H8": 0.1, "H9": 0.09, "H10": 0.13, "H11": 0.12, "H12": 0.13, "H13": 0.56, "N1": -1.28, "N2": -1.58, "N3": -1.58, "N4": -1.27, "N5": -1.54, "N6": -1.56, "N7": -1.36, "N8": -1.31}, "mean_basin_volumes_Å3": {"C": 10.3, "H": 5.6, "B": 1.4, "N": 14.0}}, "ground_state": {"method": "r²SCAN+rVV10", "program": "our DFT code", "energy_above_hull_meV_per_atom": 185, "magnetic_order": "none"}, "run_times": {"this_property": ["Our DFT code, r²SCAN+rVV10 single point with Bader charges (68 atoms, 72 k-points): 47 s on 16 vCPUs (AMD EPYC)."]}}